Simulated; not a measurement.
{"formula": "Li2PuSnBr8", "space_group": "P-1", "property": "refractive index and optical absorption", "method": {"name": "r²SCAN+rVV10 by independent particles, moved to HSE06's gap, without excitons, local fields, phonons or spin–orbit coupling", "program": "dft", "known_error": "We have no test on magnets, and in our tests on 54 other crystals with direct gaps over 1.2 eV, it missed the refractive index measured below the gap by 3% on average."}, "notes": ["Spin–orbit coupling, which is left out, splits a partly filled f shell, and may change the gap and this spectrum markedly.", "The onsets share the error of HSE06's gap. We have no test on such magnets, and in our tests on four magnetic dioxides of actinides HSE06 missed the measured gap by 0.3 eV on average.", "The remaining notes are on the crystal's structure and ground state.", "A partly filled 5f shell has several states in r²SCAN, and a calculation can end in one that is up to 0.1 eV per atom above the lowest, with another gap and another ranking of the magnetic orders.", "r²SCAN puts the filled 5f levels of plutonium too high and the empty ones too low, so the real gap may be much wider than r²SCAN's, as it was by 1.5 to 2 eV in our tests of three dioxides.", "r²SCAN+rVV10 can choose the wrong magnetic order, or give one to a crystal that really has none."], "caution": "Some of these results are doubtful; see the notes after them.", "values": {"refractive_index_at_long_wavelengths": 2.23, "electronic_permittivity": 4.97, "refractive_index_at_589_nm": 2.08, "refractive_index_at_589_nm_by_polarisation": {"at 17° from c": 1.96, "at 16° from a": 2.04, "at 24° from b": 2.23}, "birefringence_at_long_wavelengths": 0.418, "birefringence_at_589_nm": 0.27, "abbe_number": null, "onset_of_direct_absorption_at_1_per_μm_eV": 1.07, "onset_above_band_gap_eV": 0.15, "onset_of_direct_absorption_at_10_per_μm_eV": 1.23, "direct_absorption_at_589_nm_per_μm": 1.9, "efficiency_of_an_ideal_solar_cell_0.5_μm_thick_by_direct_absorption_percent": 24.3}, "structure": {"cell": {"a": 6.701, "b": 6.872, "c": 8.595, "alpha": 72.61, "beta": 89.65, "gamma": 78.22}, "sites": [["Li", "2i", 0.4564, 0.3518, 0.6766], ["Pu", "1a", 0, 0, 0], ["Sn", "1b", 0, 0, 0.5], ["Br", "2i", 0.0919, 0.2662, 0.6998], ["Br", "2i", 0.1193, 0.2359, 0.178], ["Br", "2i", 0.3808, 0.75, 0.0403], ["Br", "2i", 0.4091, 0.7415, 0.5682]], "relaxed_in": "r²SCAN+rVV10", "starting_structure": "a calculated one from the Alexandria database"}, "ground_state": {"method": "r²SCAN+rVV10", "program": "dft", "energy_above_hull_meV_per_atom": 80, "magnetic_order": "antiferromagnetic"}, "notes_on_the_results": {"notes": ["Every transition is moved up by 0.62 eV, which makes the least direct gap 0.92 eV, as in HSE06. That is also its band gap, to within 0.02 eV.", "The transition across r²SCAN+rVV10's least direct gap is forbidden or nearly so: its Kane energy 2|p|²/m is under 0.01 eV. No transition at that point up to 3.0 eV higher has a mean Kane energy of 1 eV.", "Some polarisation reaches 1 per μm at 1.03 eV, and at 1.13 eV all of them do, a spread of 0.10 eV. The first polarisation lies at 48° from b and the last at 36° from b, 76° apart. In between, the strongest absorption falls back to 1.2 per μm, at 1.06 eV.", "Up to 8 eV, the mean ε₂, smoothed by 0.1 eV, has 5 peaks, of which the lowest in energy and the most prominent are 4.4 at 1.3 eV, 3.5 at 4.4 eV, 5.4 at 5.3 eV and 4.3 at 6.3 eV.", "Light of 589 nm lies above the direct gap, so the index there is the real part of a complex one, which we haven't tested and which can change fast with the wavelength. The mean index rises by 0.1269 from 656 to 486 nm, for an Abbe number of 8.5, which doesn't count, since the crystal absorbs at or near those wavelengths.", "Sunlight (AM1.5G) offers 52.1 mA/cm² above the band gap of 0.91 eV, of which a film 500 nm thick on a mirror, with no reflection at its front, absorbs 42.4. With only the radiative loss of a perfect absorber with that gap, a film's efficiency would be 24.3%. That is as uncertain as the absorption near the edge.", "The shift exceeds the gap that it corrects, so the strength of the absorption near the edge is uncertain. Where that absorption is strong, the index is uncertain too, even at long wavelengths. In a magnet one shift for all transitions is crude, and those within an ion's own shell, which colour many such crystals, are missing. With Pu, spin–orbit coupling could lower the edge by anything from almost nothing to about 1.2 eV, and no value from this spectrum is corrected for that. If p, d or f levels of Pu form a band edge, spin–orbit coupling mixes them, which can brighten a weak or forbidden transition, though not one that parity forbids, and can shrink the spread between polarisations. r²SCAN+rVV10 misplaces the f levels of Pu, so the transitions from or to them are unreliable.", "The remaining notes are on the crystal's structure and ground state.", "The ground state's moments on plutonium are the spins alone, without the orbital moments that spin–orbit coupling brings. The real moments on plutonium, and their order, may be quite different, or they may vanish."]}, "run_times": {"this_property": ["HSE06 single point with band energies, 2 runs (24 atoms, 12 k-points, bands at 6 k-points, spin-polarised): 35 to 41 min each on 32 vCPUs (Intel Xeon).", "PBEsol+U single point, with its SCF unconverged (24 atoms, 6 k-points, spin-polarised): 98 s on 4 vCPUs (Intel Xeon).", "PBEsol+U single point, 2 runs (24 atoms, 6 k-points, spin-polarised): 55 s to 4.8 min each on 4 vCPUs (Intel Xeon).", "PBEsol+U search for the lowest filling of the orbitals (24 atoms, 6 k-points, spin-polarised, light settings): 5.9 min on 4 vCPUs (Intel Xeon).", "r²SCAN+rVV10 single point with independent-particle optics, 2 runs (24 atoms, 60 k-points, spin-polarised): 3.8 min (1 k-point for the optics, 56 empty bands) and 56 min (153 empty bands, k·p interpolation between the k-points) on 16 vCPUs (Intel Xeon).", "Together these used 58 vCPU-hours."]}}